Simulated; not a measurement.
{"formula": "LaRh6GeAs3", "space_group": "P-6m2", "property": "relaxed structure and formation energy", "method": {"name": "r²SCAN", "program": "dft", "known_error": "On compounds other than oxides and halides in our tests, it missed measured formation enthalpies by 0.06 eV per atom and volumes by 1.6% on average. Its competing phases and elements may have used any of our builds. Put on one zero, their energies agreed within 0.13 meV per atom in nine of ten, but about one magnetic run in fifty ended in another state."}, "notes": ["A learned potential took the relaxation's first steps, and DFT finished it. No distortion of lower symmetry was looked for, except any that an order of spins or orbitals brings, so the crystal may be unstable against one.", "The hull is built from a list of measured and predicted phases of these elements, in the same method. Most of those were relaxed by a learned potential and then loosely by DFT, which in a few left the potential's cell as it was.", "In our tests the cohesive energies of 22 transition metals missed by 0.4 eV per atom on average, and a compound carries its elements' errors in proportion.", "The states at the Fermi level are averaged over about 0.1 eV.", "A label such as Rh1 counts that element's sites, in the structure's order.", "Our list of phases has no other structure of this formula, so none was compared."], "values": {"formation_energy_eV_per_atom": -0.787, "energy_above_hull_meV_per_atom": 0, "cohesive_energy_eV_per_atom": 5.25, "band_gap_eV": 0.0, "states_at_fermi_level_per_eV_per_atom": 0.5, "unenhanced_sommerfeld_coefficient_mJ_per_K2_per_mol_of_atoms": 1.18, "density_g_per_cm3": 10.03, "volume_Å3_per_atom": 15.86, "magnetic_order": "none", "dimensions_of_bonding": 3, "is_polar": false, "nearest_neighbours_Å": {"Rh–As": 2.46, "Rh–Ge": 2.51, "La–As": 3.09}, "neighbours": {"La": "6 As at 3.09 Å, 6 Rh at 3.17 Å and 2 La at 3.87 Å [LaAs₆ trigonal prism; 6 more Rh at 3.63 Å]", "Rh1": "1 Ge at 2.51 Å, 4 As at 2.58 Å and 6 Rh (2 at 2.86 and 4 at 2.94 Å)", "Rh2": "2 As at 2.46 Å, 2 Ge at 2.55 Å, 6 Rh (2 at 2.87 and 4 at 2.94 Å) and 2 La at 3.17 Å", "Ge": "9 Rh (3 at 2.51 and 6 at 2.55 Å) [tricapped trigonal prism]", "As": "6 Rh (2 at 2.46 and 4 at 2.58 Å) and 2 La at 3.09 Å"}, "shortest_distances_of_other_pairs_Å": {"Ge–Ge": 3.87}, "lowest_mixture_of_other_formulas": [{"formula": "LaRh5As3", "space_group": "Pnma", "share_of_atoms": 0.701, "formation_energy_eV_per_atom": -0.822, "structure_is_by_analogy": true}, {"formula": "Rh2GeAs", "space_group": "Pmc2_1", "share_of_atoms": 0.156, "formation_energy_eV_per_atom": -0.599, "structure_is_from": "OQMD"}, {"formula": "LaRh6Ge4", "space_group": "P-6m2", "share_of_atoms": 0.143, "formation_energy_eV_per_atom": -0.785, "structure_is_from": "the Materials Project"}], "energy_above_that_mixture_meV_per_atom": -6}, "structure": {"cell": {"a": 7.211, "c": 3.873}, "sites": [["La", "1a", 0, 0, 0], ["Rh", "3j", 0.5347, 0.4653, 0], ["Rh", "3k", 0.2005, 0.7995, 0.5], ["Ge", "1c", "1/3", "2/3", 0], ["As", "3k", 0.8069, 0.1931, 0.5]], "relaxed_in": "r²SCAN", "before_relaxation": {"source": "a calculated one from the Open Quantum Materials Database", "space_group": "P-6m2", "cell": {"a": 7.274, "c": 3.899}, "sites": [["La", "1a", 0, 0, 0], ["Rh", "3j", 0.5349, 0.4651, 0], ["Rh", "3k", 0.1999, 0.8001, 0.5], ["Ge", "1c", "1/3", "2/3", 0], ["As", "3k", 0.8073, 0.1927, 0.5]]}}, "notes_on_the_results": {"notes": ["Through its 6 As, La shares faces with 2 La, edges with 12 Rh, and corners with 12 Rh. Through its 4 As, Rh1 shares edges with 2 La and 4 Rh, and corners with 4 La and 12 Rh (Rh–As–Rh 71 to 138°). Through its 2 As, Rh2 shares edges with 2 La, and corners with 10 Rh (Rh–As–Rh 71 to 131°). That count leaves out Ge.", "The formation energy is relative to double hcp La, fcc Rh, diamond Ge and black As (not its usual form).", "The relaxed crystal is itself among the listed phases, one from OQMD.", "No lower state came from starting with parallel or opposed spins."]}, "run_times": {"relaxation_and_ground_state": ["The learned potential PET-MAD, first guess at the structure, which DFT may not use (11 atoms): 12 s on 4 vCPUs (AMD EPYC).", "r²SCAN single point, 13 runs: from 8 s (11 atoms, 225 k-points, light settings) to 92 s (22 atoms, 162 k-points, spin-polarised, light settings) on 4 vCPUs, summing to 5.9 min.", "r²SCAN single point (22 atoms, 5×5×5 k-mesh, spin-polarised, light settings): 19 s on 16 vCPUs (Intel Xeon).", "r²SCAN relaxation (11 atoms, 250 k-points, 5 steps): 36 s on 4 vCPUs (Intel Xeon Platinum 8488C).", "r²SCAN single point with band energies (11 atoms, 360 k-points, bands at 128 k-points): 78 s on 4 vCPUs (Intel Xeon Platinum 8375C).", "Together these used 37 vCPU-minutes."]}}